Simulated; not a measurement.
{"material": "amorphous TeO₂", "defect": "Ta in place of Te", "method": "These results are calculated by density functional theory, in the hybrid HSE06 unless a key names another functional. The film is modelled by 6 periodic cells, with no surface, which were chosen from 8 for a low energy and a wide gap. First the learned potential PET-MAD-S 1.6 quenched them from the melt at about 50 K/ps, with springs to keep hot anions from pairing. r²SCAN then aged each by keeping whichever of over 100 local disturbances lowered it, and r²SCAN+rVV10 relaxed it to zero stress. Plain r²SCAN then relaxed its atoms once more. Each site is a random Te atom of a cell. The film only relaxes about the defect, and isn't melted or annealed with it, so an impurity that was there during growth may be bonded otherwise. Our plane-wave PAW DFT code relaxed each charge at fixed volume and spin, first in r²SCAN (500 eV) from distorted starts and from the neighbouring charges' structures, and then in HSE06 (450 eV) from the best of those, at Γ. Spin–orbit coupling and zero-point motion are left out. Charged cells have Kumagai and Oba's correction, and vertical levels that of Gake et al., both in our own code, with the film's dielectric constants from perturbation theory in r²SCAN, at Γ in one to three of its cells.", "known_error": "In our tests, mostly on vacancies, H and main-group guests in oxides and nitrides, a site's thermodynamic level in HSE06 moved by 0.05 eV in VASP at the same structures (root mean square), by 0.2 in a cell four times as large, and by 0.2 with 60% more starts, which moved a mean of six sites by 0.1. Most hardly moved, and a few by 1 eV or more. Those starts moved HSE06's vertical levels by 0.4 eV, and formation energies in both HSE06 and r²SCAN by 0.2, apart from two sites in Si₃N₄. Where we compared them, HSE06's gaps of such cells lay from about 1.5 eV under measured ones (SiO₂ and AlN) to about 1 over (Nb₂O₅), so whether a level near an edge is in a real film's gap isn't settled.", "check_against_measurements": "In HSE06, eleven vertical levels in amorphous oxides were 0.9 eV from measured absorption, photoemission and detrapping energies (root mean square), which misses our bar of 0.6, though an absorption also has the attraction that these leave out. The error in a change was 1.2 eV, against 2.1 for predicting none. HSE06's thermodynamic levels in two silicate glasses failed against redox potentials in melts: under 80% of pairs were in order, and changes were worse than predicting none. A melt compensates each charge and these cells don't, and the errors follow the defect's charge, by about 1 eV for each unit.", "definitions": "A level is the Fermi level at which two relaxed charges are equal in energy, whatever barrier lies between them. A vertical level keeps the atoms of its first charge, and has no attraction between electron and hole. Each method's edges are its own highest filled and lowest empty levels of the same cell with nothing added. They can be tail states, and they and the film's own traps can lie on the miscoordinated atoms that a fast quench leaves. U is the level at which a charge gains an electron less that at which it loses one. It is given only at sites where every carrier is on or beside the defect, and the spin on the Ta changes in both steps with no bond between anions made or broken, so its mean needn't be the difference of the mean levels. A carrier counts as spread if under about half of it lies in a sphere of 15 atoms' volume. So small a cell can't hold a shallow, hydrogen-like state. A state with no unpaired electron is spin-restricted. Each method has its own state of each charge, which is the lowest that it found, except that one with a spread carrier has to be 0.7 eV lower to count, and one with a carrier trapped elsewhere 0.5 eV. Charges that weren't tried can be lower, as the film itself can trap further carriers. A bond is any contact within 0.45 Å of the covalent radii's sum that no third atom bridges at over 80°. Formation energies have the Fermi level at the method's own valence edge, and exchange atoms with bcc Ta and trigonal Te. They leave out what the glass itself gained, where undoing the defect shows a gain. If the Ta held all the change, its formal valence would be the charge plus 4. An atom's spin or share is that in its Voronoi cell.", "charges_tried": ["+1", "0", "−1"], "site": "3 of 6", "place_angstrom": [10.84, 6.19, 4.36], "bonds_of_the_Te_that_was_there_in_r2scan": "O at 1.88, O at 1.91, O at 1.93 Å", "the_host_cells_atoms_by_number_of_bonds_in_r2scan": {"O": {"1": 4, "2": 59, "3": 5}, "Te": {"3": 6, "4": 21, "5": 7}}, "structure_before_relaxing_made_from_the_r2scan_host": {"lattice_angstrom": [[11.689, 0.413, 0.108], [0.408, 12.159, -0.186], [0.103, -0.189, 11.283]], "positions_angstrom": {"O1": [3.26, 4.94, 6.33], "O2": [4.18, 8.96, 10.59], "O3": [10.74, 4.18, 10.02], "O4": [5.55, 7.62, 1.23], "O5": [5.64, 3.93, 7.05], "O6": [0.35, 11.66, 9.03], "O7": [6.47, 4.13, 11.32], "O8": [8.82, 3.0, 3.57], "O9": [9.01, 12.42, 3.95], "O10": [1.46, 7.11, 0.15], "O11": [7.77, 5.45, 6.95], "O12": [10.88, 8.06, 4.29], "O13": [7.81, 9.71, 9.44], "O14": [1.95, 4.43, 10.61], "O15": [10.85, 7.01, 6.99], "O16": [8.89, 3.19, 0.95], "O17": [8.99, 0.51, 8.38], "O18": [0.44, 1.87, 5.2], "O19": [8.43, 5.95, 0.67], "O20": [6.99, 1.53, 10.5], "O21": [9.34, 10.75, 6.12], "O22": [8.94, 6.04, 4.64], "O23": [3.32, 7.07, 8.17], "O24": [5.22, 1.36, 7.02], "O25": [9.99, 0.0, 0.33], "O26": [1.69, 9.09, 3.88], "O27": [10.62, 7.76, 0.66], "O28": [4.15, 11.23, 5.41], "O29": [8.18, 9.56, 4.22], "O30": [6.61, 2.47, 1.99], "O31": [1.73, 1.72, 9.94], "O32": [3.09, 8.32, 1.69], "O33": [6.19, 5.41, 9.15], "O34": [1.6, 1.04, 2.68], "O35": [4.72, 3.92, 3.41], "O36": [8.31, 3.49, 9.14], "O37": [-0.43, -0.4, 6.59], "O38": [5.25, 12.32, 0.53], "O39": [4.53, 6.67, 3.9], "O40": [9.64, 10.31, 2.04], "O41": [8.12, 8.68, 0.53], "O42": [9.12, 7.38, 9.28], "O43": [6.41, 10.2, 6.38], "O44": [9.87, 3.98, 5.93], "O45": [3.16, 2.78, 8.02], "O46": [11.67, 6.57, 9.51], "O47": [6.04, 2.11, 4.54], "O48": [1.32, 6.47, 2.78], "O49": [2.12, 3.72, 2.27], "O50": [3.59, 11.19, 2.5], "O51": [4.33, 10.13, 8.07], "O52": [3.75, 5.55, 1.47], "O53": [4.48, 1.19, 9.74], "O54": [6.17, 12.07, 3.06], "O55": [6.7, 7.77, 7.94], "O56": [3.46, 1.34, 4.48], "O57": [1.02, 9.96, -0.29], "O58": [2.28, 9.59, 6.5], "O59": [5.37, 9.34, 3.53], "O60": [10.89, 2.61, 7.91], "O61": [13.44, 7.4, 5.84], "O62": [10.43, 5.86, 2.52], "O63": [10.73, 1.4, 2.59], "O64": [6.58, 7.69, 5.28], "O65": [7.82, 2.35, 6.4], "O66": [0.48, 2.58, 0.81], "O67": [7.73, 11.53, 0.38], "O68": [3.0, 11.38, 9.91], "Te69": [7.51, 4.32, 1.57], "Te70": [2.09, 5.96, 7.38], "Te71": [4.98, 1.97, 2.93], "Te72": [4.38, 9.57, 6.23], "Te73": [6.7, 0.92, 5.91], "Te74": [9.26, 10.42, 0.15], "Te75": [0.16, 5.71, -0.1], "Te76": [0.6, 11.78, -0.38], "Te77": [8.11, 4.29, 5.34], "Te78": [9.74, 10.68, 4.1], "Te79": [10.57, 11.31, 7.82], "Te80": [9.13, 7.36, 1.74], "Te81": [5.95, 5.99, 7.35], "Te82": [7.79, 8.96, 6.11], "Te83": [2.77, 12.04, 4.05], "Te84": [2.89, 9.55, 9.37], "Te85": [10.13, 6.02, 8.36], "Te86": [2.26, 3.03, 0.23], "Te87": [6.46, 3.32, 9.58], "Te88": [9.98, 2.54, 9.64], "Te89": [4.12, 3.04, 6.4], "Te90": [8.81, 1.54, 2.38], "Te91": [10.5, 1.92, 6.14], "Te92": [3.95, 7.2, 0.35], "Te93": [7.35, 7.98, 9.83], "Te94": [6.05, 7.59, 3.32], "Te95": [1.2, 8.15, 1.98], "Te96": [6.43, 12.06, 10.26], "Te97": [5.39, 10.77, 1.97], "Te98": [0.35, 2.43, 2.8], "Te99": [0.9, 8.7, 5.53], "Te100": [2.93, 0.85, 8.75], "Te101": [3.2, 5.15, 3.25], "Ta102": [10.84, 6.19, 4.36]}}, "gap_in_hse06_ev": 3.94, "gap_in_r2scan_ev": 3.1, "levels": [{"charges": "+1/0", "above_valence_edge_in_hse06_ev": 2.64, "below_conduction_edge_in_hse06_ev": 1.31, "above_valence_edge_in_r2scan_ev": 2.04, "notes_on_hse06": ["Here a carrier lies mainly on the film's atoms beyond the defect's first neighbours at charge 0, in a trap that the film has anyway or that the defect made."]}, {"charges": "0/−1", "above_valence_edge_in_hse06_ev": 2.57, "below_conduction_edge_in_hse06_ev": 1.37, "above_valence_edge_in_r2scan_ev": 1.84, "notes_on_hse06": ["Here a carrier lies mainly on the film's atoms beyond the defect's first neighbours at charge 0 and −1, in a trap that the film has anyway or that the defect made."]}, {"charges": "+1/−1", "above_valence_edge_in_hse06_ev": 2.6, "below_conduction_edge_in_hse06_ev": 1.34, "above_valence_edge_in_r2scan_ev": 1.94, "notes_on_hse06": ["Here a carrier lies mainly on the film's atoms beyond the defect's first neighbours at charge −1, in a trap that the film has anyway or that the defect made."]}], "states_in_hse06": [{"charge": "+1", "unpaired_electrons": 0, "lowest_of_the_charges_tried_at_fermi_levels": "below 2.60 eV", "formation_energy_in_r2scan_ev": -7.43, "correction_included_in_hse06_ev": -0.04, "bonds_of_the_added_Ta": "O at 1.80, O at 1.90, O at 1.94, O at 2.03, O at 2.11, O at 2.25 Å", "other_minima": [{"uncorrected_energy_over_this_in_hse06_ev": 0.16, "unpaired_electrons": 0}], "unpaired_electrons_tried_in_either_method": [0], "starts": {"HSE06": 2, "r²SCAN": 16}, "largest_force_ev_per_angstrom": 0.036, "relaxed_positions_of_atoms_that_moved_over_0.15_angstrom": {"O1": [3.37, 5.01, 6.63], "O2": [4.06, 9.05, 10.59], "O3": [10.81, 3.56, 9.86], "O5": [5.76, 3.9, 6.88], "O6": [0.31, 12.37, 9.2], "O7": [6.9, 4.16, 11.11], "O8": [8.47, 2.98, 3.3], "O9": [9.09, 12.18, 4.07], "O10": [1.46, 7.21, 0.39], "O11": [7.82, 5.48, 6.45], "O12": [11.75, 6.18, 5.8], "O13": [7.96, 9.68, 9.48], "O14": [1.97, 4.51, 10.91], "O15": [10.24, 5.47, 7.89], "O16": [8.83, 2.91, 0.86], "O17": [9.53, 0.38, 7.56], "O18": [0.52, 1.73, 4.95], "O19": [9.08, 5.59, 1.24], "O20": [6.98, 1.41, 10.26], "O21": [10.08, 10.29, 5.96], "O22": [9.37, 7.67, 6.14], "O23": [3.38, 7.27, 8.32], "O24": [5.21, 1.33, 6.82], "O25": [10.0, 0.53, 0.37], "O26": [1.62, 9.31, 3.95], "O27": [10.82, 7.63, 1.64], "O28": [3.59, 11.21, 5.5], "O29": [8.3, 9.45, 4.25], "O30": [6.3, 2.44, 1.72], "O31": [1.87, 1.87, 10.1], "O32": [3.19, 8.49, 1.75], "O33": [6.5, 5.41, 8.94], "O34": [1.64, 1.3, 2.63], "O36": [8.26, 3.31, 8.72], "O37": [0.06, -0.45, 6.36], "O39": [4.74, 6.65, 3.96], "O40": [9.47, 10.55, 1.88], "O42": [9.1, 7.25, 9.49], "O43": [6.12, 10.44, 6.29], "O44": [9.61, 3.95, 5.52], "O45": [3.29, 2.8, 8.09], "O46": [11.34, 6.17, 10.28], "O47": [5.95, 2.09, 4.36], "O48": [1.32, 6.94, 3.09], "O49": [2.02, 3.97, 2.44], "O50": [3.47, 11.27, 2.42], "O51": [4.06, 10.17, 8.0], "O52": [3.72, 5.71, 1.59], "O54": [6.01, 12.13, 2.99], "O55": [6.98, 7.77, 7.86], "O57": [0.59, 10.19, -0.47], "O58": [0.85, 9.13, 6.71], "O59": [5.27, 9.45, 3.61], "O60": [10.96, 2.49, 7.59], "O61": [14.0, 7.65, 5.87], "O62": [9.61, 6.03, 3.94], "O63": [10.7, 1.46, 2.75], "O64": [6.64, 7.85, 5.37], "O65": [7.81, 2.07, 6.01], "O66": [0.44, 2.72, 0.93], "O68": [2.74, 11.39, 9.86], "Te69": [7.46, 4.01, 1.61], "Te70": [2.18, 6.22, 7.41], "Te71": [4.77, 1.96, 2.83], "Te72": [4.45, 9.7, 6.13], "Te73": [6.47, 0.7, 5.59], "Te74": [9.04, 10.29, -0.03], "Te75": [0.36, 5.68, 0.57], "Te76": [0.72, 12.0, -0.31], "Te77": [7.82, 3.69, 4.98], "Te78": [9.81, 10.53, 3.8], "Te79": [11.11, 10.91, 7.38], "Te80": [9.2, 7.05, 2.4], "Te81": [6.18, 6.04, 7.18], "Te82": [7.94, 8.97, 6.23], "Te83": [2.59, 12.15, 3.96], "Te85": [9.72, 5.27, 9.66], "Te86": [2.24, 3.06, 0.48], "Te87": [6.55, 3.34, 9.42], "Te88": [10.03, 1.95, 9.21], "Te90": [9.01, 1.25, 1.89], "Te91": [10.59, 1.48, 6.02], "Te92": [3.97, 7.31, 0.44], "Te94": [6.08, 7.77, 3.38], "Te95": [1.31, 8.5, 2.06], "Te97": [5.23, 10.82, 1.9], "Te98": [0.26, 2.53, 2.99], "Te99": [0.72, 8.05, 5.1], "Ta102": [9.99, 5.88, 6.01]}}, {"charge": "0", "unpaired_electrons": 1, "carriers": "some trapped elsewhere in the film", "formation_energy_in_r2scan_ev": -5.38, "bonds_of_the_added_Ta": "O at 1.80, O at 1.93, O at 1.95, O at 1.98, O at 2.11, O at 2.21 Å", "atoms_with_most_spin": [{"atom": "Te73", "spin": 0.63, "from_the_added_atom_angstrom": 6.3, "bonds": "O at 1.90, O at 2.04, O at 2.30, O at 2.40 Å"}, {"atom": "O47", "spin": 0.1, "from_the_added_atom_angstrom": 5.6, "bonds": "Te at 1.87, Te at 2.32, Te at 2.40 Å"}], "other_minima": [{"uncorrected_energy_over_this_in_hse06_ev": 0.76, "unpaired_electrons": 1}], "unpaired_electrons_tried_in_either_method": [1], "starts": {"HSE06": 4, "r²SCAN": 18}, "largest_force_ev_per_angstrom": 0.031, "relaxed_positions_of_atoms_that_moved_over_0.15_angstrom": {"O2": [3.95, 9.07, 10.67], "O3": [10.79, 3.55, 9.85], "O5": [5.79, 3.88, 6.91], "O6": [0.31, 12.4, 9.21], "O7": [6.91, 4.17, 11.12], "O8": [8.47, 2.87, 3.3], "O9": [9.27, 12.13, 4.05], "O10": [1.44, 7.21, 0.38], "O11": [7.79, 5.5, 6.41], "O12": [11.71, 6.11, 5.76], "O14": [1.98, 4.52, 10.94], "O15": [10.21, 5.45, 7.86], "O16": [8.85, 2.86, 0.86], "O17": [9.54, 0.36, 7.53], "O18": [0.51, 1.71, 4.93], "O19": [9.1, 5.56, 1.19], "O20": [6.97, 1.44, 10.24], "O21": [10.07, 10.24, 5.95], "O22": [9.36, 7.65, 6.11], "O23": [3.43, 7.07, 8.28], "O25": [10.02, 0.48, 0.39], "O26": [1.57, 9.28, 3.95], "O27": [10.76, 7.65, 1.54], "O28": [3.37, 11.12, 5.6], "O29": [8.3, 9.44, 4.24], "O30": [6.3, 2.43, 1.71], "O31": [1.87, 1.92, 10.09], "O32": [3.16, 8.42, 1.82], "O33": [6.52, 5.42, 8.92], "O34": [1.67, 1.33, 2.65], "O35": [4.61, 3.97, 3.5], "O36": [8.25, 3.32, 8.73], "O37": [0.04, -0.46, 6.31], "O38": [5.12, 12.3, 0.43], "O39": [4.7, 6.72, 3.96], "O40": [9.45, 10.51, 1.86], "O42": [9.09, 7.26, 9.48], "O43": [6.02, 10.56, 6.31], "O44": [9.57, 3.93, 5.45], "O46": [11.35, 6.15, 10.24], "O48": [1.18, 6.94, 3.09], "O49": [2.02, 3.97, 2.44], "O50": [3.46, 11.26, 2.42], "O51": [4.06, 10.11, 8.07], "O52": [3.74, 5.69, 1.58], "O54": [6.05, 12.13, 2.92], "O55": [6.97, 7.77, 7.83], "O56": [3.47, 1.17, 4.55], "O57": [0.64, 10.2, -0.52], "O58": [0.85, 9.11, 6.69], "O59": [5.28, 9.49, 3.58], "O60": [10.94, 2.48, 7.57], "O61": [13.97, 7.61, 5.86], "O62": [9.62, 6.06, 3.88], "O64": [6.6, 7.89, 5.36], "O65": [7.87, 2.04, 6.1], "O66": [0.45, 2.72, 0.93], "O67": [7.62, 11.55, 0.24], "O68": [2.71, 11.4, 9.85], "Te69": [7.47, 3.96, 1.6], "Te70": [2.24, 6.06, 7.34], "Te73": [6.61, 0.43, 6.06], "Te74": [9.01, 10.28, -0.06], "Te75": [0.33, 5.69, 0.55], "Te76": [0.71, 12.03, -0.32], "Te77": [7.74, 3.53, 4.96], "Te78": [9.85, 10.44, 3.77], "Te79": [11.13, 10.89, 7.35], "Te80": [9.17, 7.03, 2.34], "Te81": [6.17, 6.02, 7.15], "Te82": [7.97, 8.93, 6.2], "Te83": [2.54, 12.13, 3.96], "Te84": [2.72, 9.54, 9.37], "Te85": [9.71, 5.27, 9.64], "Te86": [2.26, 3.08, 0.51], "Te87": [6.53, 3.36, 9.41], "Te88": [10.01, 1.94, 9.19], "Te90": [9.02, 1.21, 1.93], "Te91": [10.55, 1.47, 6.0], "Te94": [6.07, 7.81, 3.36], "Te95": [1.27, 8.51, 2.07], "Te96": [6.31, 12.06, 10.15], "Te97": [5.22, 10.84, 1.86], "Te98": [0.27, 2.54, 2.99], "Te99": [0.68, 7.99, 5.1], "Te100": [2.87, 1.06, 8.77], "Te101": [3.27, 5.27, 3.37], "Ta102": [9.94, 5.81, 5.96]}}, {"charge": "−1", "unpaired_electrons": 0, "carriers": "some trapped elsewhere in the film", "lowest_of_the_charges_tried_at_fermi_levels": "above 2.60 eV", "formation_energy_in_r2scan_ev": -3.54, "correction_included_in_hse06_ev": 0.16, "bonds_of_the_added_Ta": "O at 1.80, O at 1.94, O at 1.96, O at 1.96, O at 2.13, O at 2.21 Å", "trapped_pairs": [{"what": "a pair of electrons", "mainly_on": [{"atom": "Te73", "share": 0.6, "from_the_added_atom_angstrom": 6.3, "bonds": "O at 1.97, O at 2.10, O at 2.36 Å"}]}], "other_minima": [{"uncorrected_energy_over_this_in_hse06_ev": 0.06, "unpaired_electrons": 0}], "unpaired_electrons_tried_in_either_method": [0, 2], "starts": {"HSE06": 3, "r²SCAN": 27}, "largest_force_ev_per_angstrom": 0.031, "relaxed_positions_of_atoms_that_moved_over_0.15_angstrom": {"O1": [3.47, 5.01, 6.58], "O2": [4.01, 9.06, 10.6], "O3": [10.77, 3.46, 9.87], "O4": [5.56, 7.79, 1.28], "O5": [5.79, 3.83, 7.01], "O6": [0.26, 12.37, 9.21], "O7": [6.89, 4.22, 11.23], "O8": [8.45, 2.77, 3.4], "O9": [9.56, 12.07, 4.01], "O10": [1.43, 7.21, 0.35], "O11": [7.82, 5.45, 6.5], "O12": [11.71, 6.05, 5.78], "O13": [7.99, 9.67, 9.41], "O14": [2.02, 4.5, 10.93], "O15": [10.23, 5.38, 7.88], "O16": [8.86, 2.87, 0.95], "O17": [9.55, 0.23, 7.43], "O18": [0.49, 1.71, 4.9], "O19": [9.09, 5.55, 1.21], "O20": [6.95, 1.49, 10.36], "O21": [10.21, 10.12, 5.89], "O22": [9.35, 7.59, 6.1], "O23": [3.36, 7.26, 8.28], "O24": [5.02, 1.29, 7.03], "O25": [9.98, 0.52, 0.38], "O26": [1.56, 9.27, 3.92], "O27": [10.78, 7.62, 1.55], "O28": [3.49, 11.13, 5.53], "O29": [8.28, 9.44, 4.23], "O30": [6.33, 2.43, 1.76], "O31": [1.88, 1.89, 10.08], "O32": [3.14, 8.5, 1.75], "O33": [6.46, 5.45, 8.99], "O34": [1.67, 1.33, 2.63], "O36": [8.21, 3.38, 8.85], "O37": [0.09, -0.47, 6.28], "O39": [4.69, 6.77, 3.94], "O40": [9.42, 10.51, 1.84], "O42": [9.1, 7.21, 9.46], "O43": [6.03, 10.4, 6.47], "O44": [9.58, 3.89, 5.48], "O46": [11.38, 6.09, 10.24], "O47": [5.92, 2.2, 4.57], "O48": [1.23, 6.93, 3.06], "O49": [2.08, 3.97, 2.42], "O50": [3.53, 11.33, 2.44], "O51": [3.93, 10.15, 8.02], "O52": [3.71, 5.77, 1.57], "O54": [6.12, 12.19, 2.95], "O55": [7.0, 7.75, 7.82], "O57": [0.54, 10.19, -0.4], "O58": [0.96, 9.09, 6.65], "O59": [5.28, 9.51, 3.64], "O60": [10.92, 2.41, 7.56], "O61": [14.0, 7.56, 5.8], "O62": [9.65, 6.01, 3.89], "O64": [6.62, 7.85, 5.36], "O65": [7.89, 2.04, 6.31], "O66": [0.47, 2.74, 0.93], "O67": [7.64, 11.53, 0.2], "O68": [2.64, 11.35, 9.89], "Te69": [7.49, 3.97, 1.69], "Te70": [2.24, 6.13, 7.36], "Te73": [6.7, 0.34, 6.61], "Te74": [9.04, 10.29, -0.08], "Te75": [0.38, 5.65, 0.54], "Te76": [0.7, 12.01, -0.3], "Te77": [7.71, 3.43, 5.06], "Te78": [9.89, 10.31, 3.73], "Te79": [11.21, 10.84, 7.28], "Te80": [9.2, 7.01, 2.37], "Te81": [6.18, 5.96, 7.19], "Te82": [7.97, 8.89, 6.22], "Te83": [2.56, 12.15, 3.97], "Te84": [2.7, 9.5, 9.35], "Te85": [9.71, 5.22, 9.66], "Te86": [2.28, 3.05, 0.51], "Te88": [10.01, 1.88, 9.18], "Te89": [4.25, 2.96, 6.34], "Te90": [9.02, 1.19, 1.98], "Te91": [10.52, 1.42, 5.96], "Te92": [3.96, 7.36, 0.43], "Te94": [6.07, 7.84, 3.37], "Te95": [1.25, 8.5, 2.03], "Te96": [6.34, 12.09, 10.12], "Te97": [5.3, 10.91, 1.89], "Te98": [0.28, 2.54, 3.0], "Te99": [0.72, 7.96, 5.07], "Te100": [2.88, 1.05, 8.75], "Te101": [3.3, 5.28, 3.35], "Ta102": [9.94, 5.75, 5.98]}}]}